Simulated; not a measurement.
{"formula": "Sc4BiS2", "space_group": "Cmcm", "property": "electric field gradients and quadrupole couplings", "method": {"name": "r²SCAN", "program": "dft", "known_error": "In our tests on 74 crystals, 83 quadrupole couplings of various elements lay typically 10% from the measured ones, and within 25% four times in five, though small ones can be far off."}, "notes": ["The gradients are for atoms at rest. Vzz is the tensor's principal value of largest size. A coupling is the size of eQVzz/h, for the isotope's tabulated quadrupole moment Q (Stone, IAEA, INDC(NDS)-0833, 2021, and for Bi arXiv:2503.19488). A site's number counts its element's sites in the structure's order. The gradients are calculated with harder PAW data than usual, which can change the gradients at elements other than Bi by about a tenth.", "Spin–orbit coupling is left out, which can move the gradients at and beside Bi. In our tests it moved some heavy elements' by next to nothing, and Bi's in Bi₂Se₃ by over half."], "caution": "Some of these results are doubtful; see the notes after them.", "values": {"sites": {"Sc1": {"Vzz_1e21_V_per_m2": 2.99, "asymmetry": 0.16, "isotope": "45Sc", "quadrupole_coupling_size_MHz": 15.9, "highest_NQR_line_MHz": 3.4}, "Sc2": {"Vzz_1e21_V_per_m2": 2.14, "asymmetry": 0.25, "isotope": "45Sc", "quadrupole_coupling_size_MHz": 11.4, "highest_NQR_line_MHz": 2.42}, "Sc3": {"Vzz_1e21_V_per_m2": -2.76, "asymmetry": 0.11, "isotope": "45Sc", "quadrupole_coupling_size_MHz": 14.7, "highest_NQR_line_MHz": 3.14}, "Bi": {"Vzz_1e21_V_per_m2": -26.5, "asymmetry": 0.54, "Vzz_axis": "along a", "isotope": "209Bi", "quadrupole_coupling_size_MHz": 271, "highest_NQR_line_MHz": 44.1}, "S": {"Vzz_1e21_V_per_m2": 1.65, "asymmetry": 0.9, "isotope": "33S", "quadrupole_coupling_size_MHz": 2.76, "highest_NQR_line_MHz": 1.56}}}, "structure": {"cell": {"a": 3.846, "b": 12.199, "c": 12.442}, "sites": [["Sc", "4a", 0, 0, 0], ["Sc", "4c", 0, 0.425, 0.25], ["Sc", "8f", 0, 0.2599, 0.6144], ["Bi", "4c", 0, 0.1077, 0.25], ["S", "8f", 0, 0.3678, 0.0572]], "relaxed_in": "r²SCAN", "starting_structure": "a calculated one from the Alexandria database"}, "ground_state": {"method": "r²SCAN", "program": "dft", "energy_above_hull_meV_per_atom": 9, "magnetic_order": "none"}, "notes_on_the_results": {"notes": ["By Löwdin's projections, Bi's p orbital along the axis of Vzz holds 1.36 electrons, and the two across it 1.35 each on average. These counts move charge from anions to cations, so they compare only between sites with like neighbours, and to about 0.03 electron. In our tests an imbalance of under 0.2 electron followed the gradient poorly.", "At Sc1, Sc2, Sc3 and S, a coarser mesh of k-points may change the gradient by up to a quarter, or by 0.04 × 10²¹ V/m² where it is small.", "Where the asymmetry is near 1, Vzz's sign and axis say little."]}, "run_times": {"this_property": ["r²SCAN single point with electric field gradients, 2 runs (14 atoms, 800 eV cutoff): 30 s (324 k-points) and 41 s (640 k-points) on 16 vCPUs (AMD EPYC).", "r²SCAN single point (14 atoms, 324 k-points): 16 s on 16 vCPUs (AMD EPYC).", "Together these used 23 vCPU-minutes."]}}